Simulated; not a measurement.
{"material": "amorphous SiO₂/largely crystalline HfO₂ with an oxide layer of 75% Sn and 25% Ag", "family": "dipole layers between amorphous silica and largely crystalline hafnia", "design": {"dopant": "Sn", "codopant": "Ag", "share": 25}, "added_cations_1e14_per_cm2": {"Ag": 1.81, "Sn": 5.44}, "method": "Learned potentials made this structure. NEP89 quenched the two films, and PET-MAD relaxed them, and then, with every mass set to 25 u, melted the middle of the stack at 5000 K, held it at 3200 K for 4.5 ps, cooled it to 1400 K in 9 ps and then to 100 K, and relaxed it. r²SCAN at 500 eV (PAW, Γ point, dipole correction) then relaxed it for up to 12 steps, towards 0.12 eV/Å. Atoms tagged 0 stayed where the potentials put them, and those tagged 2 moved as one body. The undoped stacks' and crystalline oxides' values were calculated beforehand in the DFT code, with the same PAW files. A threshold shift is the vacuum step of a blank, which is the same stack with a layer of HfO₂, less this stack's.", "check_against_measurements": "This method missed its check: for six elements, differences between mean shifts were 0.32 V off, where 0.25 was allowed and predicting no change gives 0.44. That supports a large change's direction, and not its size. The other quantities are unchecked. No measured shift was compared for Ag. No measured shift was compared for Sn.", "limits": "There is no silicon channel, gate metal or fixed charge, and the layer was put at the interface by hand. The potentials have no explicit long-range electrostatics. PET-MAD's energies favour large dipoles more than r²SCAN's do, so it probably exaggerates differences between layers. The slab's free faces can set its gap. The melt's height is fixed by an assumed volume for each oxide, which the added thickness mostly repeats.", "note": "This is one small glass. Its step scatters from glass to glass by 0.6 to 1.2 V, depending on the layer, so only the mean of many is a prediction. A state's shares are as the DFT code divides it among the atoms, and another division would give other shares.", "zero_of_the_shifts": "The blank only adds HfO₂ to HfO₂, which should shift nothing, yet its vacuum step lies 0.26 ± 0.05 V from that of the stack with no layer, for an unknown cause. So the zero of these shifts is unsure by about that much, and those from the blank were mostly more negative than the measured ones. This layer's mean shift is negative from the blank and positive from the stack with no layer, so the calculation doesn't show which way it moves a threshold.", "threshold_shift_of_all_cells_V": {"mean": -0.268, "standard_error": 0.071, "cells": 116, "mean_from_the_stack_with_no_layer": 0.018}, "r2SCAN": {"vacuum_step_hafnia_less_silica_eV": -2.479, "slab_gap_eV": 0.22, "highest_filled_state_shares": {"O": 0.96, "Si": 0.02, "Hf": 0.0, "Sn": 0.02, "Ag": 0.0}, "lowest_empty_state_shares": {"O": 0.54, "Si": 0.0, "Hf": 0.04, "Sn": 0.02, "Ag": 0.39}, "threshold_shift_V": 0.657, "largest_force_left_eV_per_angstrom": 0.083, "dopants": {"Ag": {"effective_coordination_number": 3.38, "oxygen_bond_angstrom": 2.184, "share_of_its_oxygens_on_Si": 0.0, "share_of_its_oxygens_on_Hf": 0.83}, "Sn": {"effective_coordination_number": 4.69, "oxygen_bond_angstrom": 2.046, "share_of_its_oxygens_on_Si": 0.41, "share_of_its_oxygens_on_Hf": 0.56}}, "Si_O_Si_bridges": 42, "oxygens_on_one_Si": 12, "O_O_bonds": 0}, "structure_from_the_learned_potentials": {"cell_angstrom": [10.5, 10.5, 29.0], "elements": "O O Si O O O O O O Si Si Si Si O O Si O Si O O O Si Si O O Si O O Si O O O O Si O Si Si O O Si O O O O O O O O Si O O O Si O O O O Si Si Si Si O Si Si O O O O O Si O O Hf O O Hf O Hf Hf O O O Hf Hf O O Hf O Hf O Hf O O O Hf O Hf O O O O O Hf O O O O O O O O O O O O O O O O Hf O O Hf Hf O O O Hf O O Hf Hf O O O Hf O O Hf Hf O Hf Hf Hf O Sn O O O Sn Sn O Sn O O O O O O O O Sn Sn Ag Ag", "tags": "110010010100100011101110111010101001111001101001011001010110000100111010212121212121211122222212111112212222111211112111111211222211222212212122111111111111111111111", "positions_angstrom": [[9.366, 2.593, 12.354], [4.343, 8.65, 9.76], [0.344, 5.976, 6.107], [9.718, 9.804, 5.296], [2.91, 2.212, 8.868], [4.152, 6.838, 7.794], [7.251, 0.693, 5.18], [7.731, 4.304, 11.241], [0.529, 8.757, 7.415], [6.857, 9.923, 11.22], [0.458, 9.596, 8.787], [3.5, 6.407, 6.367], [3.284, 5.43, 11.146], [6.832, 5.11, 6.657], [0.654, 3.058, 7.839], [5.507, 4.121, 6.526], [6.937, 10.288, 9.664], [0.489, 6.205, 12.075], [8.001, 5.61, 9.046], [6.113, 8.684, 7.8], [0.778, 2.353, 10.456], [4.157, 3.226, 9.263], [8.429, 5.604, 10.605], [4.323, 5.068, 5.91], [10.378, 7.714, 12.417], [3.155, 8.555, 13.796], [4.498, 6.496, 11.271], [5.189, 3.599, 8.034], [1.269, 2.039, 8.934], [5.562, 2.706, 5.654], [7.903, 6.948, 11.257], [8.28, 10.356, 7.383], [5.912, 0.522, 11.872], [6.818, 10.139, 8.067], [4.544, 0.043, 5.264], [0.362, 2.039, 12.018], [3.006, 3.162, 13.298], [6.041, 8.561, 11.678], [9.516, 9.325, 9.528], [5.759, 1.071, 5.817], [3.595, 9.379, 7.414], [1.892, 6.233, 11.262], [5.042, 2.604, 10.486], [9.48, 6.137, 7.037], [1.479, 2.695, 13.011], [8.721, 3.647, 7.388], [3.735, 7.748, 5.405], [1.435, 9.226, 10.032], [0.486, 8.895, 5.78], [3.413, 4.402, 12.354], [10.015, 5.467, 10.993], [1.92, 6.02, 6.585], [4.563, 8.34, 8.218], [6.598, 2.737, 12.792], [1.916, 9.595, 5.336], [3.446, 4.607, 9.76], [0.292, 7.362, 5.211], [4.528, 8.104, 11.25], [5.387, 2.026, 11.979], [8.717, 0.44, 5.912], [3.476, 9.358, 5.786], [0.119, 4.393, 5.629], [10.071, 3.192, 6.623], [8.027, 3.483, 12.596], [9.642, 1.796, 5.91], [0.574, 0.648, 8.411], [3.455, 8.78, 12.215], [0.349, 0.462, 12.295], [4.049, 1.986, 12.886], [8.234, 5.179, 7.524], [8.272, 9.637, 11.995], [5.866, 0.78, 7.413], [6.565, 5.808, 22.293], [3.31, 3.048, 19.602], [4.816, 6.922, 22.002], [4.376, 4.577, 16.203], [6.564, 4.435, 23.765], [1.354, 3.927, 19.56], [1.318, 3.145, 23.393], [6.537, 5.564, 20.193], [3.067, 4.436, 23.764], [10.102, 10.413, 20.163], [8.317, 8.395, 23.389], [3.16, 1.438, 18.16], [1.319, 9.65, 21.806], [3.285, 0.308, 16.301], [6.583, 1.783, 17.511], [6.694, 8.346, 16.55], [3.065, 5.808, 22.291], [3.066, 9.685, 23.765], [10.066, 0.562, 22.289], [10.066, 4.438, 23.766], [3.067, 1.995, 23.82], [6.567, 7.244, 23.818], [1.46, 9.499, 19.771], [1.318, 4.399, 21.809], [10.06, 6.666, 18.12], [8.24, 4.388, 13.924], [0.849, 7.943, 16.385], [9.885, 3.146, 19.458], [6.201, 5.372, 15.902], [8.315, 4.4, 21.81], [8.317, 3.144, 23.393], [9.824, 5.712, 20.045], [10.066, 1.996, 23.817], [3.066, 7.244, 23.816], [4.816, 1.673, 22.003], [10.066, 7.247, 23.817], [6.529, 0.226, 20.282], [4.455, 8.211, 17.807], [2.877, 5.923, 16.47], [8.315, 9.649, 21.805], [6.33, 0.613, 15.931], [6.51, 8.291, 19.55], [0.517, 5.494, 13.537], [3.096, 0.39, 20.08], [8.316, 6.924, 22.002], [3.213, 8.296, 19.982], [6.563, 3.132, 19.269], [4.87, 9.485, 19.705], [8.835, 8.203, 18.433], [1.636, 10.406, 18.042], [8.123, 4.77, 15.838], [6.566, 0.559, 22.292], [8.146, 0.689, 18.248], [8.079, 5.621, 17.965], [10.066, 9.688, 23.759], [1.318, 8.395, 23.389], [4.816, 9.646, 21.808], [1.318, 1.676, 22.002], [8.222, 9.73, 19.636], [8.253, 4.352, 19.674], [4.817, 4.397, 21.807], [6.567, 1.994, 23.819], [6.567, 9.686, 23.764], [4.817, 8.392, 23.391], [1.476, 2.561, 17.998], [8.316, 1.675, 22.001], [3.066, 0.559, 22.293], [2.908, 6.794, 18.543], [1.316, 6.924, 22.0], [6.451, 7.048, 17.992], [10.065, 5.81, 22.293], [4.817, 3.144, 23.391], [4.545, 8.792, 14.592], [4.913, 4.278, 19.729], [4.639, 2.873, 17.268], [3.299, 3.68, 14.8], [4.797, 5.611, 18.152], [10.337, 9.369, 11.333], [1.272, 6.334, 15.206], [10.201, 0.392, 16.107], [1.412, 9.914, 16.046], [2.686, 7.024, 13.999], [3.118, 5.548, 20.15], [1.055, 7.749, 18.974], [1.935, 9.537, 14.199], [1.291, 5.386, 18.299], [7.902, 3.064, 16.692], [5.03, 0.356, 18.205], [9.988, 5.723, 16.198], [5.033, 9.643, 16.279], [7.859, 7.77, 13.064], [10.038, 1.655, 17.837], [8.437, 9.607, 15.961]]}, "structure_after_r2SCAN": {"cell_angstrom": [10.5, 10.5, 29.0], "elements": "O O Si O O O O O O Si Si Si Si O O Si O Si O O O Si Si O O Si O O Si O O O O Si O Si Si O O Si O O O O O O O O Si O O O Si O O O O Si Si Si Si O Si Si O O O O O Si O O Hf O O Hf O Hf Hf O O O Hf Hf O O Hf O Hf O Hf O O O Hf O Hf O O O O O Hf O O O O O O O O O O O O O O O O Hf O O Hf Hf O O O Hf O O Hf Hf O O O Hf O O Hf Hf O Hf Hf Hf O Sn O O O Sn Sn O Sn O O O O O O O O Sn Sn Ag Ag", "tags": "110010010100100011101110111010101001111001101001011001010110000100111010212121212121211122222212111112212222111211112111111211222211222212212122111111111111111111111", "positions_angstrom": [[9.262, 2.569, 12.326], [4.328, 8.635, 9.766], [0.344, 5.976, 6.107], [9.718, 9.804, 5.296], [2.894, 2.196, 8.874], [4.152, 6.838, 7.794], [7.251, 0.693, 5.18], [7.637, 4.247, 11.176], [0.529, 8.757, 7.415], [6.791, 9.884, 11.215], [0.458, 9.596, 8.787], [3.5, 6.407, 6.367], [3.214, 5.401, 11.112], [6.832, 5.11, 6.657], [0.654, 3.058, 7.839], [5.507, 4.121, 6.526], [6.92, 10.271, 9.673], [0.398, 6.16, 12.004], [7.946, 5.636, 9.029], [6.113, 8.684, 7.8], [0.722, 2.338, 10.444], [4.135, 3.221, 9.231], [8.336, 5.566, 10.581], [4.323, 5.068, 5.91], [10.307, 7.674, 12.372], [2.97, 8.435, 13.733], [4.421, 6.468, 11.291], [5.189, 3.599, 8.034], [1.256, 2.036, 8.925], [5.562, 2.706, 5.654], [7.792, 6.866, 11.314], [8.28, 10.356, 7.383], [5.85, 0.488, 11.86], [6.818, 10.139, 8.067], [4.544, 0.043, 5.264], [0.258, 2.015, 11.977], [2.9, 3.096, 13.212], [5.97, 8.534, 11.725], [9.501, 9.319, 9.513], [5.759, 1.071, 5.817], [3.595, 9.379, 7.414], [1.808, 6.187, 11.215], [5.012, 2.596, 10.459], [9.48, 6.137, 7.037], [1.362, 2.666, 12.988], [8.721, 3.647, 7.388], [3.735, 7.748, 5.405], [1.42, 9.225, 10.05], [0.486, 8.895, 5.78], [3.315, 4.364, 12.323], [9.923, 5.44, 10.926], [1.92, 6.02, 6.585], [4.563, 8.34, 8.218], [6.484, 2.711, 12.776], [1.916, 9.595, 5.336], [3.41, 4.595, 9.73], [0.292, 7.362, 5.211], [4.466, 8.074, 11.25], [5.301, 1.984, 11.93], [8.717, 0.44, 5.912], [3.476, 9.358, 5.786], [0.119, 4.393, 5.629], [10.071, 3.192, 6.623], [7.913, 3.44, 12.536], [9.642, 1.796, 5.91], [0.574, 0.648, 8.411], [3.346, 8.726, 12.19], [0.227, 0.446, 12.295], [3.936, 1.92, 12.802], [8.234, 5.179, 7.524], [8.213, 9.584, 11.988], [5.866, 0.78, 7.413], [6.338, 5.496, 22.226], [3.048, 2.817, 19.486], [4.589, 6.61, 21.936], [4.201, 4.424, 16.163], [6.337, 4.123, 23.699], [1.09, 3.714, 19.501], [1.09, 2.833, 23.327], [6.314, 5.277, 20.136], [2.84, 4.124, 23.697], [9.88, 10.148, 20.089], [8.089, 8.083, 23.322], [2.949, 1.188, 18.108], [1.092, 9.338, 21.74], [3.069, 0.13, 16.248], [6.368, 1.606, 17.397], [6.487, 8.198, 16.523], [2.838, 5.496, 22.224], [2.838, 9.373, 23.698], [9.839, 0.25, 22.222], [9.839, 4.126, 23.699], [2.839, 1.683, 23.753], [6.339, 6.933, 23.751], [1.243, 9.234, 19.708], [1.09, 4.087, 21.743], [9.854, 6.431, 18.032], [8.092, 4.358, 13.869], [0.604, 7.768, 16.294], [9.618, 2.844, 19.324], [6.021, 5.274, 15.924], [8.087, 4.088, 21.744], [8.089, 2.832, 23.326], [9.669, 5.364, 19.983], [9.839, 1.684, 23.751], [2.838, 6.932, 23.749], [4.589, 1.361, 21.936], [9.839, 6.936, 23.75], [6.314, -0.042, 20.195], [4.238, 7.985, 17.738], [2.676, 5.754, 16.404], [8.087, 9.337, 21.738], [6.119, 0.419, 15.863], [6.29, 8.03, 19.469], [0.34, 5.404, 13.451], [2.879, 0.122, 20.017], [8.088, 6.612, 21.935], [2.991, 8.033, 19.916], [6.329, 2.88, 19.204], [4.654, 9.224, 19.633], [8.63, 7.966, 18.37], [1.443, 10.161, 17.987], [7.931, 4.61, 15.776], [6.338, 0.247, 22.226], [7.981, 0.497, 18.162], [7.888, 5.398, 17.932], [9.838, 9.376, 23.692], [1.09, 8.083, 23.323], [4.588, 9.334, 21.742], [1.09, 1.364, 21.936], [8.005, 9.485, 19.557], [8.005, 4.12, 19.613], [4.59, 4.085, 21.741], [6.34, 1.683, 23.752], [6.34, 9.374, 23.698], [4.589, 8.08, 23.325], [1.18, 2.281, 17.952], [8.089, 1.364, 21.935], [2.838, 0.247, 22.227], [2.691, 6.553, 18.49], [1.088, 6.613, 21.934], [6.235, 6.825, 17.88], [9.838, 5.498, 22.227], [4.59, 2.832, 23.324], [4.342, 8.606, 14.574], [4.673, 4.016, 19.66], [4.445, 2.682, 17.199], [3.185, 3.566, 14.736], [4.567, 5.395, 18.135], [10.31, 9.346, 11.304], [1.096, 6.184, 15.117], [9.989, 0.218, 16.146], [1.213, 9.715, 15.996], [2.488, 6.911, 13.924], [2.865, 5.266, 20.085], [0.835, 7.497, 18.899], [1.732, 9.409, 14.141], [1.078, 5.123, 18.201], [7.673, 2.876, 16.582], [4.804, 0.134, 18.143], [9.789, 5.534, 16.13], [4.825, 9.456, 16.235], [7.842, 7.769, 13.052], [9.826, 1.407, 17.83], [8.247, 9.387, 15.803]]}, "run_times": ["melt and quench of 2 cells with the learned potential PET-MAD, 64 runs (165 atoms): 2,189 to 5,012 s each on 4 vCPUs (AMD EPYC, Intel Xeon).", "r²SCAN relaxation, 127 runs (165 atoms): 136 to 1,533 s each on 16 vCPUs (AMD EPYC, Intel Xeon).", "HSE06 single point, 4 runs (165 atoms): 758 to 1,166 s each on 16 vCPUs (Intel Xeon)."]}